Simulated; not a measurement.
{"formula": "Li2AuBi", "space_group": "F-43m", "property": "plasma frequency and Fermi velocity", "method": {"name": "r²SCAN", "program": "The DFT code and BoltzTraP2 26.3.1", "known_error": "In our tests on 28 metals, its plasma frequencies missed the measured ones by 13% in the median and were mostly too high, most of all in the magnets Fe and FeSn, at 1.7 and 2.6 times the measured."}, "notes": ["BoltzTraP2 interpolated the bands from 1440 irreducible k-points. The sums over the Fermi surface are at 300 K, without spin–orbit coupling. The plasma frequency is Drude's, unscreened. All electrons are taken to have one mean free path λ, which isn't calculated. Correlations that make electrons heavier are left out."], "values": {"plasma_frequency_eV": 3.56, "rms_fermi_velocity_1e5_m_per_s": 9.84, "resistivity_times_mean_free_path_1e-16_ohm_m2": 38.8}, "structure": {"cell": {"a": 6.742}, "sites": [["Li", "4a", 0, 0, 0], ["Li", "4c", 0.25, 0.25, 0.25], ["Au", "4b", 0.5, 0.5, 0.5], ["Bi", "4d", 0.75, 0.75, 0.75]], "relaxed_in": "r²SCAN", "starting_structure": "a measured one from the Crystallography Open Database"}, "ground_state": {"method": "r²SCAN", "program": "dft", "energy_above_hull_meV_per_atom": 30, "magnetic_order": "none"}, "notes_on_the_results": {"notes": ["On their own k-mesh, these sums have 0.096 states per eV and atom at the Fermi level.", "The remaining notes are on the crystal's structure and ground state.", "Spin–orbit coupling takes the ground state's density of states at the Fermi level from 0.10 to 0.07 per eV per atom."]}, "run_times": {"this_property": ["r²SCAN single point with band energies, 8 runs (4 atoms, 8×8×8 k-mesh): from 9 s (bands at 104 k-points) to 19 s (bands at 320 k-points) on 4 vCPUs (AMD EPYC), summing to 1.8 min.", "r²SCAN single point with band energies (4 atoms, 8×8×8 k-mesh, bands at 1,440 k-points): 14 s on 16 vCPUs (AMD EPYC).", "BoltzTraP2, band interpolation and Boltzmann transport, 5 runs (4 atoms, 3 bands): from 5 s (45 irreducible k-points) to 28 s (1,440 irreducible k-points) on 4 vCPUs (AMD EPYC), summing to 51 s.", "Together these used 14 vCPU-minutes."]}}